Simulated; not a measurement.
{"material": "amorphous Ti₅₉Nb₂₈Si₁₃ oxide", "family": "optical oxide films and glasses", "design": {"base": "Ti", "second": "Si", "second_percent": 13, "third": "Nb", "third_percent": 28, "fourth": null, "fourth_percent": 0}, "nominal_atomic_percent": {"Nb": 8.92, "O": 68.15, "Si": 4.14, "Ti": 18.79}, "method": "One cell of this glass, which learned potentials quenched from the melt and DFT then relaxed. One cell's values scatter about the glass's. Springs kept the hot anions from pairing. So fast a quench leaves more disorder than a real glass has, and the composition may really crystallise or unmix. VASP then calculated the cells in r²SCAN+rVV10 at one k-point, without spin. A cell counts as relaxed if no force is over 0.15 eV/Å. A learned potential proposes how the ions follow a strain or a field, and directions in which it slides are pinned. That can leave one cell's modulus a fifth too high. The moduli are Voigt's averages, an upper bound. Neighbours are counted within 1.32 times the cation's usual distance to its three nearest anions, and their means are over the cations. The mean bond length averages each kind of bond's median. The formation energy is from the elements' crystals and molecules, whose runs had their own cutoff and k-meshes, with no correction. The electrons' responses are plain r²SCAN's. The spectrum is of independent electrons on a finer mesh, with the empty bands raised by HSE06's shift. Tauc's line is fitted where α is 30,000 to 200,000 per cm, and no gap is given where it ends well below the cells' lowest transitions. The index is at 633 nm, from ε∞ in a finite field, with that spectrum's dispersion.", "check_against_measurements": {"summary": "Against measurements on dense films and bulk glasses of oxides and oxynitrides, this method's mean error, and its root-mean-square error in a change, were: density 1% low and 5% (45 cases); Young's modulus 18% low and 21% (29 cases); index 1% high and 3% (34 cases); dielectric constant κ 3% low and 37% (76 cases); Tauc gap 13% low and 23% (31 cases, and 1 with no value). Over amorphous materials of all sorts, they were 1% high and 2% for 50 bond lengths, and 1% high and 13% for 53 coordination numbers. No formation energy or thermal conductivity was compared.", "properties": {"density": {"bar": "met", "least_change_taken_as_resolved": "12%"}, "Young's modulus": {"bar": "missed, with an error in a change of 21% (23% among films), against a bar of 11% and 64% for predicting no change", "least_change_taken_as_resolved": "26%"}, "refractive index": {"bar": "missed, with an error in a change of 4.1% among films, against a bar of 3.5% and 19% for predicting no change", "least_change_taken_as_resolved": "7%"}, "dielectric constant κ": {"bar": "missed, with an error in a change of 37% (45% among films), against a bar of 15% and 90% for predicting no change", "least_change_taken_as_resolved": "57%"}, "Tauc gap": {"bar": "missed, with an error in a change of 23%, against a bar of 9% and 39% for predicting no change", "least_change_taken_as_resolved": "26%"}, "mean bond length": {"bar": "missed, with an error in a change of 2.7% among films, against a bar of 2% and 22% for predicting no change", "least_change_taken_as_resolved": "4%"}, "mean coordination number": {"bar": "missed, with an error in a change of 13% (15% among films), against a bar of 10% and 69% for predicting no change", "least_change_taken_as_resolved": "17%"}}}, "atoms_in_the_cell": {"Nb": 8, "O": 66, "Si": 4, "Ti": 19}, "density_g_per_cm3": 3.835, "youngs_modulus_gpa": 93.229, "mean_coordination": 5.258, "mean_bond_length_angstrom": 1.888, "formation_energy_ev_per_atom": -3.098, "static_dielectric_constant": 20.542, "refractive_index": 2.212, "tauc_gap_ev": 4.198, "bulk_modulus_gpa": 64.544, "shear_modulus_gpa": 37.017, "electronic_dielectric_constant": 4.629, "hse06_gap_between_levels_at_gamma_ev": 4.305, "failures": [], "structure_from_the_learned_potential": {"cubic_cell_side_angstrom": 10.728, "positions_angstrom": {"Nb": [[8.057, 1.038, 8.097], [2.586, 2.929, 8.85], [3.021, 9.749, 5.707], [0.154, 1.807, 10.23], [2.531, 9.194, 2.531], [6.691, 0.647, 0.746], [7.466, 6.645, 0.766], [9.796, 0.38, 4.855]], "O": [[10.662, 9.728, 5.662], [7.124, 1.156, 9.762], [9.129, 7.705, 0.516], [4.349, 3.638, 1.21], [2.72, 3.247, 7.008], [5.668, 4.566, 3.471], [5.277, 3.257, 5.837], [4.658, 8.842, 6.027], [0.336, 6.016, 0.073], [8.135, 3.836, 5.013], [0.959, 8.673, 1.734], [3.65, 4.981, 9.5], [10.371, 2.822, 1.398], [7.045, 8.063, 7.008], [1.956, 8.957, 7.102], [4.481, 6.958, 3.462], [6.42, 10.355, 7.887], [2.14, 2.117, 0.168], [6.97, 7.569, 9.833], [4.752, 1.06, 0.756], [7.942, 5.529, 7.065], [7.019, 3.79, 10.341], [0.088, 8.834, 9.963], [5.596, 9.74, 10.315], [1.273, 1.577, 8.666], [2.765, 10.017, 9.568], [3.996, 9.99, 3.833], [1.956, 8.874, 4.411], [7.112, 6.428, 4.86], [2.822, 5.696, 1.519], [8.045, 10.073, 1.073], [3.003, 0.851, 5.824], [1.348, 4.104, 9.583], [10.572, 0.33, 0.553], [6.73, 8.837, 4.501], [10.657, 4.388, 6.311], [8.316, 0.006, 6.42], [9.644, 0.696, 8.848], [7.835, 2.832, 7.704], [1.949, 2.794, 2.679], [7.065, 7.738, 2.131], [7.558, 2.125, 1.555], [9.424, 3.02, 9.934], [5.866, 4.93, 8.525], [4.611, 7.655, 8.42], [9.481, 9.05, 2.849], [8.672, 5.731, 9.577], [5.075, 5.958, 6.083], [2.632, 5.867, 7.266], [8.307, 5.11, 1.547], [8.229, 0.24, 3.914], [2.655, 0.129, 1.732], [9.876, 1.996, 5.831], [0.183, 1.065, 3.446], [4.43, 2.579, 9.333], [6.107, 10.669, 2.597], [9.337, 7.476, 5.808], [2.389, 7.3, 9.808], [5.599, 5.827, 0.787], [3.772, 8.607, 1.283], [0.17, 7.342, 8.004], [2.794, 4.176, 4.726], [5.785, 0.551, 5.215], [4.278, 1.849, 3.514], [10.452, 3.638, 3.855], [1.125, 6.57, 5.279]], "Si": [[9.706, 3.545, 5.307], [5.093, 0.463, 3.753], [0.369, 2.574, 2.836], [7.918, 6.906, 6.231]], "Ti": [[5.412, 7.407, 4.887], [6.422, 4.538, 5.063], [0.335, 7.89, 6.199], [6.69, 9.936, 6.062], [10.065, 6.948, 9.723], [1.678, 4.983, 5.978], [8.554, 3.465, 0.808], [7.668, 4.507, 8.569], [4.332, 5.978, 7.836], [4.53, 5.45, 2.205], [7.724, 9.41, 2.924], [3.674, 2.716, 5.335], [2.12, 5.668, 10.582], [5.168, 4.01, 10.203], [10.056, 9.299, 1.067], [6.069, 8.636, 8.79], [3.261, 2.148, 1.624], [1.63, 8.665, 8.99], [3.914, 10.134, 0.194]]}}, "structure_relaxed_by_dft": {"cubic_cell_side_angstrom": 10.69, "positions_angstrom": {"Nb": [[8.154, 1.058, 8.011], [2.701, 2.91, 8.851], [2.752, 9.638, 5.592], [0.202, 1.925, 10.117], [2.736, 8.943, 2.459], [6.743, 0.7, 0.726], [7.446, 6.68, 0.751], [9.789, 0.17, 4.74]], "O": [[0.316, 9.758, 5.597], [7.305, 1.138, 9.732], [9.159, 7.713, 0.692], [4.318, 3.681, 1.195], [2.766, 3.192, 7.008], [5.538, 4.677, 3.428], [5.213, 3.214, 5.753], [4.312, 8.587, 5.95], [0.286, 5.95, 0.098], [8.052, 3.864, 5.016], [1.036, 8.714, 1.725], [3.59, 4.89, 9.424], [10.387, 2.92, 1.341], [6.925, 8.096, 6.919], [1.911, 8.766, 7.133], [4.271, 7.078, 3.336], [6.53, 10.412, 7.761], [2.29, 1.998, 0.145], [7.092, 7.73, 9.777], [4.845, 1.125, 0.775], [8.056, 5.65, 7.144], [7.004, 3.757, 10.302], [0.042, 8.86, 9.952], [5.644, 9.844, 10.201], [1.355, 1.583, 8.611], [2.774, 9.978, 9.498], [3.948, 9.907, 3.82], [1.987, 8.581, 4.251], [7.019, 6.391, 4.892], [2.742, 5.731, 1.496], [8.05, 10.041, 1.132], [2.852, 0.808, 5.672], [1.312, 3.925, 9.692], [10.6, 0.43, 0.568], [6.515, 8.751, 4.452], [10.583, 4.183, 6.353], [8.617, 10.474, 6.563], [9.749, 0.803, 8.82], [7.825, 2.861, 7.645], [1.946, 2.678, 2.685], [7.024, 7.728, 2.18], [7.64, 2.15, 1.575], [9.406, 3.134, 9.841], [5.874, 4.964, 8.509], [4.659, 7.632, 8.454], [9.504, 9.349, 3.028], [8.571, 5.754, 9.714], [5.008, 5.872, 6.064], [2.574, 5.82, 7.265], [8.214, 5.138, 1.58], [7.94, 10.686, 4.328], [2.821, 10.689, 1.717], [9.683, 1.863, 5.642], [10.686, 1.089, 3.34], [4.532, 2.561, 9.29], [6.121, 10.647, 2.624], [9.187, 7.689, 5.708], [2.312, 7.21, 9.715], [5.573, 5.868, 0.711], [3.885, 8.504, 1.038], [10.675, 7.297, 8.015], [2.676, 4.112, 4.732], [5.665, 0.472, 5.301], [4.294, 1.813, 3.498], [10.391, 3.651, 3.832], [0.935, 6.459, 5.365]], "Si": [[9.611, 3.457, 5.264], [5.066, 0.41, 3.795], [0.349, 2.593, 2.802], [7.853, 6.938, 6.197]], "Ti": [[5.229, 7.393, 4.856], [6.315, 4.525, 5.024], [0.243, 7.827, 6.261], [6.907, 9.932, 5.919], [9.975, 6.981, 9.787], [1.602, 4.891, 6.02], [8.571, 3.531, 0.797], [7.682, 4.517, 8.549], [4.295, 5.982, 7.81], [4.469, 5.518, 2.135], [7.653, 9.366, 2.927], [3.589, 2.643, 5.284], [2.045, 5.591, 10.53], [5.191, 4.031, 10.18], [10.129, 9.403, 1.094], [6.095, 8.708, 8.717], [3.32, 2.099, 1.636], [1.616, 8.66, 8.987], [3.942, 10.141, 0.152]]}}, "run_times": ["melt and quench on the learned potential PET-MAD-S 1.6 (with VASP's single points, to correct its pressure), 6 runs (97 to 104 atoms): 7,114 to 7,956 s each on 4 vCPUs (AMD EPYC).", "r²SCAN+rVV10 relaxation in VASP, 6 runs (97 to 104 atoms): 710 to 3,154 s each on 16 vCPUs (AMD EPYC, Intel Xeon).", "r²SCAN response to a field in VASP, 4 runs (97 to 104 atoms): 1,339 to 4,470 s each on 16 vCPUs (AMD EPYC, Intel Xeon).", "r²SCAN+rVV10 force constants in VASP, 4 runs (97 to 104 atoms): 708 to 1,472 s each on 16 vCPUs (AMD EPYC, Intel Xeon).", "r²SCAN+rVV10 elastic constants in VASP, 6 runs (97 to 104 atoms): 1,311 to 2,344 s each on 16 vCPUs (AMD EPYC, Intel Xeon).", "HSE06 levels in VASP, 4 runs (97 to 104 atoms): 151 to 317 s each on 16 vCPUs (AMD EPYC, Intel Xeon).", "r²SCAN optical spectrum in VASP, 4 runs (97 to 104 atoms): 999 to 1,279 s each on 16 vCPUs (AMD EPYC).", "r²SCAN response to a field in VASP (again, by damped steps, as the Born charges had missed their sum rule) (97 atoms): 4,048 s on 16 vCPUs (AMD EPYC)."]}